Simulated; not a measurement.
{"material": "amorphous Zr₆₃Al₂₂Cu₁₅", "nominal_atomic_percent": {"Al": 22.0, "Cu": 15.0, "Zr": 63.0}, "how_its_cells_were_made": "The learned potential PET-MAD-S 1.6 cooled 6 melts of about 100 atoms (starting temperature 2200 to 2400 K) at 24 to 26 K/ps, with its pressure corrected to DFT's, to 45% of their starting temperature, and then to 300 K in a few ps. VASP, in r²SCAN at one k-point, without spin, then relaxed each glass's atoms and volume at 0 K. So fast a quench leaves more disorder than a real glass has, and the composition may really crystallise or unmix.", "cell": "Number 1 of 6. One cell's values scatter about the glass's.", "atoms_in_the_cell": {"Al": 21, "Cu": 15, "Zr": 62}, "structure": {"method": "A learned potential's quench, relaxed in r²SCAN by VASP.", "cubic_cell_side_angstrom": 12.498, "positions_angstrom": {"Al": [[10.63, 4.35, 9.29], [11.18, 11.19, 0.01], [4.65, 3.76, 4.32], [11.79, 6.92, 5.55], [10.42, 8.36, 3.93], [7.96, 8.89, 4.35], [10.09, 1.38, 5.8], [2.28, 6.72, 0.54], [11.25, 9.24, 1.71], [6.5, 5.46, 2.92], [6.28, 2.91, 2.17], [7.61, 4.95, 7.07], [6.56, 0.98, 9.38], [3.14, 9.04, 1.68], [7.58, 0.46, 5.84], [1.43, 2.58, 8.96], [8.48, 9.18, 9.38], [4.22, 3.18, 9.13], [11.88, 11.11, 7.09], [11.11, 10.56, 9.78], [7.35, 1.01, 0.72]], "Cu": [[6.85, 11.08, 4.12], [0.83, 10.55, 1.74], [0.34, 8.75, 7.3], [5.55, 0.13, 11.59], [2.5, 4.76, 9.31], [6.23, 7.96, 9.6], [9.93, 6.22, 7.56], [11.07, 11.73, 2.52], [10.46, 0.4, 10.7], [4.74, 6.87, 0.81], [1.19, 0.29, 7.9], [7.62, 7.33, 7.44], [6.68, 3.86, 9.42], [11.9, 7.02, 0.55], [10.98, 5.56, 3.2]], "Zr": [[5.79, 10.67, 9.74], [3.87, 8.55, 11.18], [8.8, 2.7, 11.06], [7.06, 9.78, 6.81], [8.57, 10.46, 1.81], [8.68, 0.89, 3.21], [11.47, 7.61, 9.48], [8.91, 3.83, 1.93], [10.0, 8.84, 6.83], [0.74, 0.15, 10.81], [4.36, 5.54, 11.05], [2.54, 2.76, 11.63], [5.36, 0.86, 4.08], [7.07, 5.54, 0.04], [3.09, 11.26, 12.11], [8.29, 11.64, 11.32], [8.84, 11.87, 8.17], [6.05, 8.25, 2.5], [1.83, 10.31, 9.24], [10.33, 1.3, 0.79], [0.54, 4.36, 1.37], [0.08, 0.15, 4.59], [10.24, 5.2, 12.15], [11.39, 2.7, 3.42], [12.02, 2.79, 11.35], [9.89, 8.52, 11.78], [2.3, 11.09, 6.22], [11.33, 1.27, 8.43], [4.27, 8.99, 7.64], [2.86, 11.71, 3.15], [3.84, 4.23, 1.39], [5.76, 2.64, 6.87], [5.63, 6.66, 5.47], [8.65, 2.56, 8.0], [5.21, 5.91, 8.38], [0.35, 5.37, 7.74], [3.56, 6.4, 3.31], [0.73, 9.09, 11.84], [2.15, 2.28, 3.46], [6.87, 8.86, 12.12], [10.43, 4.23, 5.99], [9.71, 11.13, 4.99], [5.68, 2.83, 11.66], [1.06, 4.9, 4.44], [3.6, 0.42, 9.44], [0.21, 9.86, 4.48], [8.73, 6.25, 4.77], [5.13, 11.93, 6.95], [5.59, 11.17, 1.46], [3.18, 4.75, 6.65], [2.21, 7.56, 5.81], [0.78, 0.78, 1.29], [0.6, 5.5, 11.03], [8.94, 7.19, 1.81], [8.36, 6.13, 9.78], [4.05, 1.19, 1.25], [0.62, 7.44, 2.85], [4.44, 9.54, 4.66], [2.05, 7.34, 9.15], [0.32, 2.68, 6.17], [7.74, 3.31, 4.74], [3.13, 1.65, 6.34]]}}, "density": {"method": "The volume that VASP's r²SCAN gave after the learned potential's quench.", "known_error": "Against 31 measured amorphous metals it was 3% high on average, and its root-mean-square error in a change was 9%.", "g_per_cm3": 6.1}, "resistivity": {"method": "Calculated by the Kubo–Greenwood formula, in r²SCAN without spin, by our plane-wave PAW DFT code, at 500 eV on a shifted 3×3×3 mesh. The formula's delta function is broadened to a half-width of 0.1 eV at 1/e of its height. The conductivity is averaged over the axes. The structure is VASP's relaxed one, with no thermal motion, so the temperature enters only by the Fermi function. Spin–orbit coupling, localisation beyond the cell, and a real sample's impurities, voids and surfaces are left out.", "known_error": "It narrowly missed our bar on 93 measured amorphous metals with under 40% of Mn, Fe and Co. It was about 10% low on average, and the root-mean-square error of the logarithm was 26% (32% among films), against 53% for one constant. By a split made afterwards, the 71 that are based on transition metals give 21% against 28%, with 83% of clearly different pairs in the right order, where our bar is 85%. All ten that measure over 300 µΩ cm came out at 0.4 to 0.7 of that. Only one of the 93 held nitrogen, and none was a boride or phosphide of an early transition metal.", "at_300_k_microohm_cm": 171.0, "at_other_broadenings_microohm_cm": {"0.05 eV": 179.0, "0.2 eV": 170.0, "0.4 eV": 161.0}, "notes_on_the_results": {"cautions": ["Among the checked alloys that were calculated at 100 to 200 µΩ cm, one constant did as well as this method (22%), so a small difference from another such alloy may not be real."]}}, "density_of_states": {"method": "Our sums over the same levels, in r²SCAN without spin, by our plane-wave PAW DFT code, each broadened by exp(−x²/s²) with s = 0.15 eV, and counting both spins.", "known_error": "It wasn't checked against measurements. A measured Sommerfeld coefficient is larger than the bare one, by the electrons' coupling to vibrations and spins.", "at_the_fermi_level_per_ev_and_atom": 0.87}, "run_times": ["r²SCAN ground state and Kubo–Greenwood sums in our DFT code (98 atoms): 269 s on 16 vCPUs (AMD EPYC)."]}